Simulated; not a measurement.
{"property": "core-level binding energies and their shifts (XPS)", "surface": "bare Mo(110)", "species": "AlHMe2 (hydridodimethylaluminium), after a reaction on the surface. It is split into CH3Al (bonded to the surface's Mo), H (bonded to the surface's Mo) and CH3 (bonded to the surface's Mo). Within the adsorbate 1 Al–H and 1 Al–C bonds opened.", "structure_from": "r²SCAN+rVV10 in our DFT code relaxed it, after a search with a learned potential. That search was for the whole adsorbate and met this product on the way, so other products may lie lower, and the barrier to it wasn't calculated. In that functional it lies at -3.75 eV from the clean slab and the free adsorbate.", "series": ["Core levels of the products of the adsorption of compounds of Al on bare Mo(110), changing the ligands", "Core levels of the products of the adsorption of AlHMe2 on the close-packed faces of bare metals, changing the metal", "Core levels of the products of the adsorption of AlHMe2 on the metals, nitrides and oxides that meet in selective deposition, changing the surface"], "slab": "The slab was cut from the bulk crystal, with 4 atomic layers. The lowest 2 are held at the bulk's places. Here its cell has 64 Mo, Al, 7 H and 2 C in all, on 1.12 nm², which makes 0.89 of the added species per nm².", "definition": "A binding energy is the energy that takes one electron out of that atom's core shell, with the other electrons relaxed and the nuclei held, as in the main line of an X-ray photoelectron spectrum (XPS). It counts from the Fermi level. For a shift from a gas, the clean face's work function is added. A shift is this line less the other, so that a positive one is a higher binding energy. Its initial-state part is the change in the depth of the shell's Kohn–Sham level without a hole, and its final-state part is the rest, which is negative where the hole is better screened. Satellites, multiplets and vibrations are left out.", "method": "Plane-wave PAW DFT in VASP 6.6.1, in r²SCAN, RPBE and PBEsol, all on that one structure, with a cutoff of 450 eV, real-space projectors, Gaussian smearing of 0.15 eV, a Γ-centred 3×3 mesh, and the Coulomb kernel cut off across the vacuum. The PAW files are Mo_sv, Al_GW, H and C. Each energy is the difference of two self-consistent total energies, with and without the hole (ΔSCF). The hole is spherical and has no spin, and the rest of the core is frozen. The runs have no spin. The electron goes to the Fermi level. Our own classical correction, for a charge and its mirror image with the calculated dipole, takes out the repulsion of the hole's periodic images. Charges are Bader's, from critic2, and count the hole's own. They're only a rough guide to a shift, since a hole makes its atom's basin swell, and the border between two atoms of one element moves easily. So a species' gain of Bader electrons overstates what the hole draws from the slab, most of all where its atom is bonded to the surface. A bond here is a distance within about 0.4 Å of the sum of two covalent radii. For H that is 0.3 Å, so a line's fragment may be named without an H that bridges to the surface.", "scale": "The calculation gives only differences, so each functional is made to match one measured line of each element, which no shift depends on: Al 2p3/2 at 72.7 eV from the Fermi level in aluminium (as given by Preobrajenski et al., 2021); C 1s at 290.84 eV in CH4 gas (as given by Wang and Chong, 2025); Mo 3d5/2 at 227.9 eV from the Fermi level in molybdenum (as given by the X-Ray Data Booklet).", "known_errors": "Our lab check was on faces of metals, clean and with atoms or small molecules. r²SCAN missed 19 measured shifts of the substrate's own top atoms by 0.07 eV on average, or 20% of their mean size (RPBE by 0.06 eV and PBEsol by 0.06 eV), and by 0.1 at most, and had the right sign in 15 of the 15 of 0.2 eV or more. It missed 34 binding energies by 0.20 eV on average, or 0.05% (RPBE by 0.26 eV and PBEsol by 0.27 eV), and by 0.7 at most. In a change of those from one species or surface to another it missed by 0.29 eV, or 23% of the changes' mean size. That met our own marks. It had no case like this one, with such a species on this sort of substrate, so these values' errors may be larger. The scale of Al is set in a metallic crystal, and carries over to other materials less well. On such scales r²SCAN's binding energies of gases were off from measurements by -0.1 to +0.1 eV for Sn, -1.2 to -0.3 eV for Ti, -1.1 to -0.3 eV for Cr, +0.3 to +0.4 eV for Fe and +0.2 to +0.9 eV for Co (at most 0.3%), and no other element was tested. A distance between such a line and another element's has that error too, and shifts between like compounds should be surer. On the molecules by which we chose the PAW files, r²SCAN's shifts differed on average from those of all-electron PySCF, whose whole core relaxes, by 0.15 eV for Al (6%; 6 molecules; 0.09 eV in the final-state part alone), 0.05 eV for C (1%; 10 molecules; 0.03 eV in the final-state part alone) and 0.17 eV for Mo (3%; 4 molecules; 0.04 eV in the final-state part alone). In tests on Al, Cu or Ru, a line moved by 0.02 eV on average and 0.07 at most with the holes twice as far apart, at the same coverage (6 holes, in PBEsol); by 0.01 eV on average and 0.02 at most with a finer k-mesh (6 holes, in PBEsol); by 0.04 eV on average and 0.14 at most with a cutoff of 600 eV and exact projectors (6 holes, in r²SCAN). At the top of a tall species the holes' distance moved one by 0.11 eV. No thicker slab of a metal was tested. No shift of a surface species from a free molecule was checked against measurements, and such a one also has the error of the face's vacuum level. The lines are for this coverage, and include the field of the species in the other cells. In three PBEsol tests outside metals, a quarter of the coverage moved a line by 0.14 to 0.37 eV, or 14 to 27% of the species' change to the vacuum level. A line also depends on its structure: bonds 0.02 Å shorter moved one molecule's Hf 4f by 0.22 eV.", "not_calculated": "The lines of 1 further sort of atom in or beside the species.", "substrate": {"about": "Its own lines are of a hole in a supercell of 64 atoms of the bulk crystal, at the slab's calculated lattice. The scales' crystals have lattices of their own, so even a pure metal's line can differ a little from the one that sets its scale.", "binding_energy_eV": {"Mo 3d5/2": {"r²SCAN": 227.9, "RPBE": 227.9, "PBEsol": 227.9}}, "clean_face's_work_function_eV": {"r²SCAN": 4.63, "RPBE": 4.45, "PBEsol": 4.74}, "work_function_with_the_species_in_r²SCAN_eV": 4.38}, "lines": [{"line": "Al 2p3/2", "atom": "Al1", "which_is": "Al in CH3Al, bonded to C, and to 4 Mo of the surface", "atoms_like_it_with_itself": 1, "bond_lengths_ang": {"C": [1.95], "surface Mo": [2.64, 2.64, 2.94, 3.01]}, "height_over_the_clean_face's_outermost_heavy_atom_ang": 2.1, "binding_energy_eV": {"r²SCAN": 71.85, "RPBE": 71.96, "PBEsol": 72.02}, "shifts": [{"from": "free AlHMe2's Al bonded to H and 2 C", "eV": {"r²SCAN": -3.32, "RPBE": -3.34, "PBEsol": -3.02}, "initial-state_part_in_r²SCAN_eV": 0.52, "final-state_part_in_r²SCAN_eV": -3.84}], "in_r²SCAN": {"bader_charge_without_and_with_the_hole_e": [1.28, 0.21], "species'_gain_of_bader_electrons_with_the_hole": 1.9, "correction_for_the_hole's_images_already_included_eV": 0.0}}, {"line": "C 1s", "atom": "C2", "which_is": "C in CH3, bonded to 3 H, and to 3 Mo of the surface", "atoms_like_it_with_itself": 1, "bond_lengths_ang": {"H": [1.11, 1.12, 1.12], "surface Mo": [2.29, 2.42, 2.43]}, "height_over_the_clean_face's_outermost_heavy_atom_ang": 1.8, "binding_energy_eV": {"r²SCAN": 284.19, "RPBE": 284.25, "PBEsol": 284.3}, "shifts": [{"from": "free AlHMe2's C bonded to 3 H and Al", "eV": {"r²SCAN": -0.83, "RPBE": -0.95, "PBEsol": -0.71}, "initial-state_part_in_r²SCAN_eV": 2.41, "final-state_part_in_r²SCAN_eV": -3.24}], "in_r²SCAN": {"bader_charge_without_and_with_the_hole_e": [-0.59, -1.3], "species'_gain_of_bader_electrons_with_the_hole": 0.6, "correction_for_the_hole's_images_already_included_eV": 0.0}}, {"line": "C 1s", "atom": "C3", "which_is": "C in CH3Al, bonded to 3 H and Al", "atoms_like_it_with_itself": 1, "bond_lengths_ang": {"H": [1.09, 1.09, 1.09], "Al": [1.95]}, "height_over_the_clean_face's_outermost_heavy_atom_ang": 4.0, "doubt": "The hole draws much of an electron from the slab, although it lies over 4 Å above the surface. That state may be weak in a spectrum, whose main line would then lie higher.", "binding_energy_eV": {"r²SCAN": 283.29, "RPBE": 283.4, "PBEsol": 283.41}, "shifts": [{"from": "free AlHMe2's C bonded to 3 H and Al", "eV": {"r²SCAN": -1.73, "RPBE": -1.8, "PBEsol": -1.59}, "initial-state_part_in_r²SCAN_eV": 0.43, "final-state_part_in_r²SCAN_eV": -2.16}], "in_r²SCAN": {"bader_charge_without_and_with_the_hole_e": [-0.76, -1.37], "species'_gain_of_bader_electrons_with_the_hole": 0.9, "correction_for_the_hole's_images_already_included_eV": -0.15}}, {"line": "Mo 3d5/2", "atom": "Mo4", "which_is": "surface Mo bonded to H and 10 Mo, and to Al of the species", "atoms_like_it_with_itself": 1, "bond_lengths_ang": {"H": [1.94], "Mo": "2.68 to 3.17", "species Al": [2.94]}, "height_over_the_clean_face's_outermost_heavy_atom_ang": 0.1, "binding_energy_eV": {"r²SCAN": 227.75, "RPBE": 227.73, "PBEsol": 227.73}, "shifts": [{"from": "the substrate's own line", "eV": {"r²SCAN": -0.15, "RPBE": -0.17, "PBEsol": -0.17}, "initial-state_part_in_r²SCAN_eV": -0.05, "final-state_part_in_r²SCAN_eV": -0.1}], "in_r²SCAN": {"bader_charge_without_and_with_the_hole_e": [0.12, -0.35], "correction_for_the_hole's_images_already_included_eV": 0.0}}, {"line": "Mo 3d5/2", "atom": "Mo5", "which_is": "surface Mo bonded to H and 10 Mo", "atoms_like_it_with_itself": 1, "bond_lengths_ang": {"H": [2.02], "Mo": "2.65 to 3.17"}, "height_over_the_clean_face's_outermost_heavy_atom_ang": 0.0, "binding_energy_eV": {"r²SCAN": 227.75, "RPBE": 227.73, "PBEsol": 227.73}, "shifts": [{"from": "the substrate's own line", "eV": {"r²SCAN": -0.14, "RPBE": -0.17, "PBEsol": -0.17}, "initial-state_part_in_r²SCAN_eV": -0.01, "final-state_part_in_r²SCAN_eV": -0.13}], "in_r²SCAN": {"bader_charge_without_and_with_the_hole_e": [0.08, -0.35], "correction_for_the_hole's_images_already_included_eV": 0.0}}, {"line": "Mo 3d5/2", "atom": "Mo6", "which_is": "surface Mo bonded to H and 10 Mo, and to C of the species", "atoms_like_it_with_itself": 1, "bond_lengths_ang": {"H": [2.01], "Mo": "2.69 to 3.16", "species C": [2.43]}, "height_over_the_clean_face's_outermost_heavy_atom_ang": 0.1, "binding_energy_eV": {"r²SCAN": 227.82, "RPBE": 227.79, "PBEsol": 227.79}, "shifts": [{"from": "the substrate's own line", "eV": {"r²SCAN": -0.08, "RPBE": -0.1, "PBEsol": -0.1}, "initial-state_part_in_r²SCAN_eV": 0.09, "final-state_part_in_r²SCAN_eV": -0.17}], "in_r²SCAN": {"bader_charge_without_and_with_the_hole_e": [0.28, -0.17], "correction_for_the_hole's_images_already_included_eV": 0.0}}, {"line": "Mo 3d5/2", "atom": "Mo7", "which_is": "surface Mo bonded to 10 Mo, and to Al of the species", "atoms_like_it_with_itself": 3, "bond_lengths_ang": {"Mo": "2.65 to 3.22", "species Al": [2.64]}, "height_over_the_clean_face's_outermost_heavy_atom_ang": 0.0, "binding_energy_eV": {"r²SCAN": 227.54, "RPBE": 227.54, "PBEsol": 227.54}, "shifts": [{"from": "the substrate's own line", "eV": {"r²SCAN": -0.36, "RPBE": -0.36, "PBEsol": -0.36}, "initial-state_part_in_r²SCAN_eV": -0.3, "final-state_part_in_r²SCAN_eV": -0.06}], "in_r²SCAN": {"bader_charge_without_and_with_the_hole_e": [-0.33, -0.79], "range_of_the_like_atoms'_initial-state_shifts_from_this_one_eV": [0.0, 0.26], "correction_for_the_hole's_images_already_included_eV": 0.0}}], "agreement_of_the_functionals": {"shifts_whose_sign_they_agree_on": 6, "shifts_whose_sign_they_disagree_on": 0, "other_shifts_within_0.1_eV_of_zero_in_one_or_more": 1, "their_mean_span": "0.12 eV, or 13% of the shifts' mean size"}, "clean_face's_top_atoms'_binding_energies_in_r²SCAN_eV": ["Mo bonded to 10 Mo, 0.0 Å deep: 227.71", "Mo bonded to 14 Mo, 2.1 Å deep: 228.03"], "structure": {"about": "In Å, with z along the outward normal. The atoms with lines are numbered, and the rest of the species and the slab's nearest atoms follow.", "cell_ang": [[10.891, 0.0, 0.0], [-3.63, 10.268, 0.0], [0.0, 0.0, 22.0]], "atoms": ["Al1 0.00 0.00 0.00", "C2 -1.17 4.71 -0.32", "C3 -0.02 0.00 1.95", "Mo4 -1.76 1.22 -2.02", "Mo5 -4.53 1.29 -2.06", "Mo6 -2.71 3.87 -2.01", "Mo7 -0.92 -1.33 -2.09", "H 0.32 -0.96 2.35", "H -1.02 0.19 2.34", "H 0.65 0.77 2.35", "H -0.40 4.13 0.23", "H -1.08 5.75 0.07", "H -2.14 4.35 0.11", "H -3.07 2.18 -0.97", "Mo -0.94 6.38 -2.04", "Mo 0.04 3.81 -2.04", "Mo 0.94 1.30 -2.09", "Mo -3.62 2.54 -4.21", "Mo -1.81 -2.59 -4.24", "Mo -0.04 -3.83 -2.07", "Mo 0.02 -0.02 -4.23", "Mo -5.44 -0.02 -4.21", "Mo -1.81 5.12 -4.21", "Mo -2.72 -0.02 -4.21", "Mo -0.90 2.56 -4.21", "Mo -7.24 1.26 -2.07", "Mo -3.62 -1.28 -2.07", "Mo 1.80 -1.31 -2.02", "Mo -5.45 3.86 -2.08", "Mo 0.93 -2.59 -4.22", "Mo -6.34 2.55 -4.21", "Mo -2.72 -3.85 -2.09", "Mo -4.52 5.11 -4.20", "Mo -6.35 -1.30 -2.08"]}, "run_times": ["the ground state of a slab in VASP, in PBEsol and then RPBE and then r²SCAN (74 atoms): 2,482 s on 16 vCPUs (Intel Xeon).", "a core hole of a slab in VASP, in PBEsol and then RPBE and then r²SCAN, 7 runs (74 atoms): 1,647 to 5,182 s each on 16 vCPUs (AMD EPYC, Intel Xeon)."]}